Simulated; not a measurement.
{"formula": "HfBr2Cl6", "space_group": "C2/c", "property": "refractive index and optical absorption", "method": {"name": "r²SCAN+rVV10 by independent particles, moved to HSE06's gap, without excitons, local fields, phonons or spin–orbit coupling", "program": "dft", "known_error": "In our tests on 54 crystals with direct gaps over 1.2 eV, it missed the refractive index measured below the gap by 3% on average, while Abbe numbers were about a quarter too high, and absorption near the edge was often only half the measured."}, "notes": ["Local fields would lower the index and the absorption most for light polarised perpendicular to its chains.", "The onsets share the error of HSE06's gap. In our tests on 150 semiconductors to which it gave 1 to 4 eV, HSE06 missed the measured gap by 0.3 eV on average, and was up to about 1 eV too narrow in ionic ones.", "The remaining notes are on the crystal's structure and ground state.", "The gap of a halide in r²SCAN+rVV10 is typically 25 to 35% too narrow, by our tests."], "caution": "Some of these results are doubtful; see the notes after them.", "structure": {"cell": {"a": 14.331, "b": 11.942, "c": 6.789, "beta": 115.18}, "sites": [["Hf", "4e", 0, 0.091, 0.25], ["Br", "8f", 0.1339, 0.5005, 1.0012], ["Cl", "8f", 0.0982, 0.0709, 0.6569], ["Cl", "8f", 0.1224, 0.2165, 0.2483], ["Cl", "8f", 0.1338, 0.36, 0.7558]], "relaxed_in": "r²SCAN+rVV10", "starting_structure": "a calculated one from the Alexandria database"}, "values": {"refractive_index_at_long_wavelengths": 1.96, "electronic_permittivity": 3.83, "refractive_index_at_589_nm": 2.03, "refractive_index_at_589_nm_by_polarisation": {"nearly perpendicular to the bc plane": 1.76, "along b": 2.11, "at 3° from c": 2.19}, "birefringence_at_long_wavelengths": 0.363, "birefringence_at_589_nm": 0.43, "abbe_number": 18, "onset_of_direct_absorption_at_1_per_μm_eV": 3.9, "onset_above_band_gap_eV": 0.39, "onset_of_direct_absorption_at_10_per_μm_eV": 3.98, "direct_absorption_at_589_nm_per_μm": 0, "efficiency_of_an_ideal_solar_cell_0.5_μm_thick_by_direct_absorption_percent": 0.4}, "ground_state": {"method": "r²SCAN+rVV10", "program": "dft", "energy_above_hull_meV_per_atom": 41, "magnetic_order": "none"}, "notes_on_the_results": {"notes": ["Every transition is moved up by 1.04 eV, which makes the least direct gap 3.65 eV, as in HSE06. The band gap in HSE06 is 3.51 eV, and without phonons nothing is absorbed between the two.", "The transition across r²SCAN+rVV10's least direct gap, at Γ, is forbidden or nearly so: its Kane energy 2|p|²/m is under 0.01 eV. The first transition at that point whose mean Kane energy is 1 eV or more lies 1.63 eV higher.", "Some polarisation reaches 1 per μm at 3.70 eV, and at 4.17 eV all of them do, a spread of 0.46 eV. The first polarisation lies at 8° from c and the last perpendicular to the bc plane, 82° apart. In between, the strongest absorption falls back to 1.6 per μm, at 3.88 eV.", "Up to 11 eV, the mean ε₂, smoothed by 0.1 eV, has 5 peaks, of which the lowest in energy and the most prominent are 2.1 at 4.2 eV, 8.2 at 6.2 eV, 1.5 at 8.1 eV and 3.8 at 10.4 eV.", "Spin–orbit coupling, which is left out, narrows the least direct gap by 0.06 eV, and may move the onsets by as much.", "The remaining notes are on the crystal's structure and ground state.", "The crystal's relaxation moved far from the starting structure."]}, "run_times": {"this_property": ["HSE06 single point with band energies (18 atoms, 24 k-points, bands at 4 k-points): 39 s on 32 vCPUs (Intel Xeon).", "r²SCAN+rVV10 single point with independent-particle optics (18 atoms, 32 k-points, 16-point k-mesh for the optics, 185 bands, k·p interpolation between the k-points): 2.4 min on 4 vCPUs (Intel Xeon).", "r²SCAN+rVV10 single point with independent-particle optics (18 atoms, 32 k-points, 1 k-point for the optics, 49 empty bands): 70 s on 4 vCPUs (Intel Xeon).", "Together these used 35 vCPU-minutes."]}}